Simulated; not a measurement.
{"formula": "Sc2Pt4GaSn", "space_group": "Amm2", "property": "relaxed structure and formation energy", "method": {"name": "r²SCAN", "program": "our DFT code", "known_error": "On alloys and other crystals with few anions or none in our tests, it missed measured formation enthalpies by 0.05 eV per atom and volumes by 1.5% on average. Its competing phases and elements may have used any of our builds. Put on one zero, their energies agreed within 0.13 meV per atom in nine of ten, but about one magnetic run in fifty ended in another state."}, "notes": ["A learned potential took the relaxation's first steps, and DFT finished it. No distortion of lower symmetry was looked for, except any that an order of spins or orbitals brings, so the crystal may be unstable against one.", "The values with spin–orbit coupling rest on a further run, with no atom moved. All the others leave it out. In our tests on six compounds, our DFT code and VASP differed by 0.01 eV per atom on average in the coupling's effect on the formation energy.", "The hull is built from a list of measured and predicted phases of these elements, in the same method. Most of those were relaxed by a learned potential and then loosely by DFT, which in a few left the potential's cell as it was.", "In our tests the cohesive energies of 22 transition metals missed by 0.4 eV per atom on average, and a compound carries its elements' errors in proportion.", "The states at the Fermi level are averaged over about 0.1 eV.", "A label such as Sc1 counts that element's sites, in the structure's order.", "Our list of phases has no other structure of this formula, so none was compared.", "r²SCAN puts grey tin, the reference for Sn, about 0.1 eV per atom too far below white tin, the metal (against the real difference in Mehl et al., arXiv:2010.07168). So a metal's formation energy can be about 0.1 eV too high for each Sn atom, as our fit to measured intermetallics also finds, with a wide scatter. That changes its energy above the hull only where elemental Sn is a competing phase."], "structure": {"cell": {"a": 7.248, "b": 3.47, "c": 11.199}, "sites": [["Sc", "2a", 0, 0, 0], ["Sc", "2b", 0.5, 0, 0.0569], ["Pt", "4c", 0.1939, 0, 0.6533], ["Pt", "4c", 0.2911, 0, 0.4111], ["Ga", "2a", 0, 0, 0.2752], ["Sn", "2b", 0.5, 0, 0.7835]], "relaxed_in": "r²SCAN", "before_relaxation": {"source": "a calculated one from the Open Quantum Materials Database", "space_group": "Amm2", "cell": {"a": 7.3, "b": 3.463, "c": 11.387}, "sites": [["Sc", "2a", 0, 0, 0], ["Sc", "2b", 0.5, 0, 0.0565], ["Pt", "4c", 0.1942, 0, 0.6522], ["Pt", "4c", 0.2908, 0, 0.4118], ["Ga", "2a", 0, 0, 0.2756], ["Sn", "2b", 0.5, 0, 0.7828]]}}, "values": {"formation_energy_eV_per_atom": -1.024, "energy_above_hull_meV_per_atom": 47, "cohesive_energy_eV_per_atom": 5.63, "band_gap_eV": 0.0, "states_at_fermi_level_per_eV_per_atom": 0.33, "unenhanced_sommerfeld_coefficient_mJ_per_K2_per_mol_of_atoms": 0.78, "density_g_per_cm3": 12.48, "volume_Å3_per_atom": 17.6, "magnetic_order": "none", "formation_energy_with_spin_orbit_eV_per_atom": -0.992, "band_gap_with_spin_orbit_eV": 0.0, "states_at_fermi_level_with_spin_orbit_per_eV_per_atom": 0.31, "dimensions_of_bonding": 3, "is_polar": true, "nearest_neighbours_Å": {"Pt–Ga": 2.6, "Pt–Sn": 2.65, "Sc–Pt": 2.82}, "neighbours": {"Sc1": "8 Pt (4 at 2.82 and 4 at 2.91 Å), 3 Ga (2 at 3.06 and 1 at 3.08 Å) and 4 Sc (2 at 3.47 and 2 at 3.68 Å)", "Sc2": "8 Pt (4 at 2.82 and 4 at 3.02 Å), 3 Sn (1 at 3.06 and 2 at 3.07 Å) and 4 Sc (2 at 3.47 and 2 at 3.68 Å)", "Pt1": "2 Ga at 2.62 Å, 1 Sn at 2.65 Å, 2 Pt at 2.80 and 2.81 Å and 4 Sc (2 at 2.82 and 2 at 3.02 Å)", "Pt2": "1 Ga at 2.60 Å, 2 Sn at 2.71 Å, 2 Pt at 2.80 and 3.03 Å and 4 Sc (2 at 2.82 and 2 at 2.91 Å)", "Ga": "6 Pt (2 at 2.60 and 4 at 2.62 Å) and 3 Sc (2 at 3.06 and 1 at 3.08 Å)", "Sn": "6 Pt (2 at 2.65 and 4 at 2.71 Å) and 3 Sc (1 at 3.06 and 2 at 3.07 Å)"}, "shortest_distances_of_other_pairs_Å": {"Ga–Ga": 3.47, "Sn–Sn": 3.47}, "lowest_mixture_of_other_formulas": [{"formula": "Sc4Pt7Ga6", "space_group": "Im-3m", "share_of_atoms": 0.354, "formation_energy_eV_per_atom": -1.093, "structure_is_from": "Alexandria"}, {"formula": "ScPt3", "space_group": "Pm-3m", "share_of_atoms": 0.306, "formation_energy_eV_per_atom": -1.119, "structure_is_from": "the Materials Project"}, {"formula": "ScPtSn", "space_group": "F-43m", "share_of_atoms": 0.271, "formation_energy_eV_per_atom": -1.107, "structure_is_from": "OQMD"}, {"formula": "PtSn", "space_group": "P6_3/mmc", "share_of_atoms": 0.069, "formation_energy_eV_per_atom": -0.607, "structure_is_from": "the Materials Project"}], "energy_above_that_mixture_meV_per_atom": 47}, "notes_on_the_results": {"notes": ["The formation energy is relative to hcp Sc (ferromagnetic in r²SCAN, unlike the real metal; the moments lower that metal by about 40 meV per Sc atom), fcc Pt, α-Ga and grey Sn.", "The ScPtSn in the mixture lies 28 meV per atom below a measured form, which is in space group P-62c (COD 7222598).", "No lower state came from starting with parallel spins."]}, "run_times": {"relaxation_and_ground_state": ["The learned potential PET-MAD, first guess at the structure, which DFT may not use (8 atoms): 12 s on 4 vCPUs (AMD EPYC).", "Our DFT code, r²SCAN single point, 5 runs (8 atoms): from 16 s (240 k-points, light settings) to 27 s (750 k-points) on 4 vCPUs (AMD EPYC), summing to 1.7 min.", "Our DFT code, r²SCAN relaxation, 2 runs (8 atoms): 13 s (288 k-points, 6 steps) and 18 s (750 k-points, 4 steps) on 16 vCPUs (AMD EPYC).", "Our DFT code, r²SCAN single point with band energies (8 atoms, 324 k-points, bands at 286 k-points): 16 s on 16 vCPUs (AMD EPYC).", "Our DFT code, r²SCAN single point with density of states (8 atoms, 144 k-points, 1,152-point k-mesh for the density of states): 38 s on 4 vCPUs (AMD EPYC).", "Our DFT code, r²SCAN+SOC single point with density of states (8 atoms, 144 k-points, 1,152-point k-mesh for the density of states): 34 s on 16 vCPUs (AMD EPYC).", "Together these used 32 vCPU-minutes."]}}